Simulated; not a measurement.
{"formula": "Sc2V3Si4", "space_group": "P2_1/c", "property": "magnetic ground state among collinear orders", "method": {"name": "r²SCAN", "program": "dft", "known_error": "On metals of V to Ni other than oxides and halides in our tests, it told rightly whether a magnet has a net moment or is an antiferromagnet in 82 of 96, made strong magnets' net moments 14% too large on average, and gave moments to 13 of 22 that have no magnetic order. Its competing phases and elements may have used any of our builds. Put on one zero, their energies agreed within 0.13 meV per atom in nine of ten, but about one magnetic run in fifty ended in another state."}, "notes": ["The moments are spins alone, and a site's is that within a sphere whose radius is about 0.4 of its atom's shortest bond.", "A label such as V1 counts that element's sites, in the structure's order.", "Plain r²SCAN's moments in the antiferromagnetic metals that we tested were about right where the measured ones are large, but 1 to 2 μB too high where those are about 2 μB or less. Plain r²SCAN also gives moments, small or large, to many metals that have no magnetic order."], "caution": "Some of these results are doubtful; see the notes after them.", "structure": {"cell": {"a": 6.608, "b": 6.601, "c": 6.487, "beta": 109.39}, "sites": [["Sc", "4e", 0.3123, 0.1688, 0.4396], ["V", "2a", 0, 0, 0], ["V", "4e", 0.2438, 0.6752, 0.2529], ["Si", "4e", 0.0058, 0.1285, 0.6311], ["Si", "4e", 0.4167, 0.5386, 0.6362]], "relaxed_in": "r²SCAN", "starting_structure": "a calculated one from the Alexandria database"}, "values": {"magnetic_order": "antiferromagnetic", "kind_of_order_is_decided_in_this_method": true, "net_moment_μB_per_formula_unit": 0.0, "site_moments_μB": {"V1": [0.57, -0.57], "V2": [0.32, -0.32]}, "list_of_orders": [{"order": "the ground state's order (spins opposed in all of the V1–V2 pairs at 2.85 Å, none of the V2–V2 pairs at 4.41 Å and all at 4.46 Å)", "energy_meV_per_magnetic_atom": -1.8}, {"order": "no moments", "energy_meV_per_magnetic_atom": 0.0}, {"order": "spins opposed in all of the V1–V2 pairs at 2.85 Å, none of the V2–V2 pairs at 4.41 Å and none at 4.46 Å (0.3 μB on V)", "energy_meV_per_magnetic_atom": 0}]}, "ground_state": {"method": "r²SCAN", "program": "dft", "energy_above_hull_meV_per_atom": 0}, "notes_on_the_results": {"notes": ["By their coarse meshes of k-points, the list's energies can be several meV off.", "Spins are opposed in all of the V1–V2 pairs at 2.85 Å and in all at 2.87 Å. The spins form alternating (100) layers, 1.5 to 3.2 Å apart. DFT often gives a metal weak moments that the real one lacks, so this one's may not be real.", "This is the lowest state found from 18 collinear starts. The list's distances and energies, per V, are from rougher runs with fewer k-points, on the structure relaxed from parallel spins. With the full k-points, and relaxed only where that promised a gain, this state lies 1.7 meV per V below the state that parallel spins led to. Relaxing this order promised next to no gain, so its structure is the one to which the parallel start relaxed. Some spins of a parallel start turned over by themselves, so there is no relaxed parallel state to compare with."]}}